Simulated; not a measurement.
{"material": "amorphous SiO₂/largely crystalline HfO₂ with an oxide layer of 75% Sn and 25% Na", "family": "dipole layers between amorphous silica and largely crystalline hafnia", "design": {"dopant": "Na", "codopant": "Sn", "share": 75}, "added_cations_1e14_per_cm2": {"Na": 1.81, "Sn": 5.44}, "method": "Learned potentials made this structure. NEP89 quenched the two films, and PET-MAD relaxed them, and then, with every mass set to 25 u, melted the middle of the stack at 5000 K, held it at 3200 K for 4.5 ps, cooled it to 1400 K in 9 ps and then to 100 K, and relaxed it. r²SCAN at 500 eV (PAW, Γ point, dipole correction) then relaxed it for up to 12 steps, towards 0.12 eV/Å. Atoms tagged 0 stayed where the potentials put them, and those tagged 2 moved as one body. The undoped stacks' and crystalline oxides' values were calculated beforehand in the DFT code, with the same PAW files. A threshold shift is the vacuum step of a blank, which is the same stack with a layer of HfO₂, less this stack's.", "check_against_measurements": "This method missed its check: for six elements, differences between mean shifts were 0.32 V off, where 0.25 was allowed and predicting no change gives 0.44. That supports a large change's direction, and not its size. The other quantities are unchecked. No measured shift was compared for Na. No measured shift was compared for Sn.", "limits": "There is no silicon channel, gate metal or fixed charge, and the layer was put at the interface by hand. The potentials have no explicit long-range electrostatics. PET-MAD's energies favour large dipoles more than r²SCAN's do, so it probably exaggerates differences between layers. The slab's free faces can set its gap. The melt's height is fixed by an assumed volume for each oxide, which the added thickness mostly repeats.", "note": "This is one small glass. Its step scatters from glass to glass by 0.6 to 1.2 V, depending on the layer, so only the mean of many is a prediction. A state's shares are as the DFT code divides it among the atoms, and another division would give other shares.", "zero_of_the_shifts": "The blank only adds HfO₂ to HfO₂, which should shift nothing, yet its vacuum step lies 0.26 ± 0.05 V from that of the stack with no layer, for an unknown cause. So the zero of these shifts is unsure by about that much, and those from the blank were mostly more negative than the measured ones.", "threshold_shift_of_all_cells_V": {"mean": -0.454, "standard_error": 0.077, "cells": 123, "mean_from_the_stack_with_no_layer": -0.196}, "r2SCAN": {"vacuum_step_hafnia_less_silica_eV": -2.404, "slab_gap_eV": 2.502, "highest_filled_state_shares": {"O": 0.95, "Si": 0.05, "Hf": 0.0, "Sn": 0.0, "Na": 0.0}, "lowest_empty_state_shares": {"O": 0.58, "Si": 0.02, "Hf": 0.05, "Sn": 0.34, "Na": 0.01}, "threshold_shift_V": 0.508, "largest_force_left_eV_per_angstrom": 0.099, "dopants": {"Na": {"effective_coordination_number": 4.72, "oxygen_bond_angstrom": 2.414, "share_of_its_oxygens_on_Si": 0.56, "share_of_its_oxygens_on_Hf": 0.44}, "Sn": {"effective_coordination_number": 4.74, "oxygen_bond_angstrom": 2.033, "share_of_its_oxygens_on_Si": 0.4, "share_of_its_oxygens_on_Hf": 0.56}}, "Si_O_Si_bridges": 43, "oxygens_on_one_Si": 12, "O_O_bonds": 0}, "structure_from_the_learned_potentials": {"cell_angstrom": [10.5, 10.5, 29.0], "elements": "O O O O Si Si O Si Si Si Si O O Si O O O O Si O O O Si O O O Si Si O Si Si Si Si O O O O Si O O O Si O Si O O O O Si O O O O O O Si Si O Si O O O O O Si O O O O Si O O Hf O O O O O O O O O O O O O O Hf O Hf O Hf O O Hf O O O O O Hf Hf O Hf O O O O O Hf O Hf Hf Hf O Hf O Hf O Hf O O O O O O Hf Hf Hf O Hf O O O Hf Hf Hf O O O O Hf Hf O Sn O Sn O Sn Na Na O O O O Sn O Sn Sn O O O O O O", "tags": "111001101011111101001001001001000101011101111011100000110100111010100101112111121122211222112212121121212222222112221212121211122212112121121112111111111111111111111", "positions_angstrom": [[1.43, 2.882, 10.478], [9.077, 6.674, 15.755], [0.934, 5.266, 13.85], [1.158, 9.436, 7.323], [10.282, 9.322, 8.13], [7.524, 6.841, 15.24], [10.303, 2.811, 12.591], [3.871, 9.848, 6.638], [0.163, 5.617, 12.445], [7.702, 5.45, 6.589], [3.558, 0.354, 9.473], [4.138, 7.057, 10.982], [1.202, 5.359, 11.21], [8.049, 9.374, 14.019], [4.18, 8.969, 12.898], [9.167, 4.85, 12.23], [6.388, 6.367, 6.39], [9.37, 1.993, 10.611], [8.786, 3.986, 8.982], [4.925, 8.612, 6.468], [10.283, 4.528, 9.192], [4.45, 1.598, 8.959], [5.206, 7.167, 7.151], [0.677, 0.431, 11.795], [5.641, 7.363, 8.716], [8.546, 9.056, 5.55], [3.271, 7.865, 12.089], [4.771, 2.083, 7.446], [7.656, 3.997, 5.855], [1.223, 4.418, 9.885], [1.164, 9.407, 5.712], [3.706, 4.853, 8.046], [9.131, 0.048, 5.953], [4.767, 5.037, 9.315], [3.899, 6.18, 7.11], [7.959, 3.844, 10.373], [9.299, 10.493, 7.582], [8.746, 3.203, 11.726], [5.871, 2.531, 14.839], [6.667, 6.334, 10.885], [9.624, 7.906, 7.669], [1.176, 9.856, 10.682], [1.51, 6.466, 15.941], [6.726, 1.675, 13.741], [4.174, 0.065, 10.936], [0.422, 7.996, 5.304], [1.97, 0.413, 9.729], [5.711, 0.745, 12.891], [5.322, 6.43, 10.018], [3.931, 3.467, 7.214], [6.352, 2.299, 7.314], [4.395, 0.877, 6.403], [0.125, 0.099, 5.246], [2.744, 9.601, 5.453], [10.011, 7.111, 12.341], [0.321, 1.946, 11.306], [9.46, 7.758, 6.033], [2.061, 8.668, 11.322], [7.792, 2.586, 6.66], [8.871, 6.288, 5.813], [7.164, 8.465, 15.139], [7.61, 2.636, 12.783], [5.607, 3.826, 17.534], [8.246, 1.367, 5.67], [4.292, 0.066, 12.561], [8.867, 2.793, 7.871], [2.64, 6.929, 13.249], [2.251, 5.004, 8.745], [7.91, 5.144, 8.195], [2.477, 5.967, 14.602], [3.472, 9.816, 8.226], [10.49, 9.288, 9.732], [1.911, 2.593, 18.296], [8.506, 2.468, 16.456], [1.45, 9.552, 23.751], [3.102, 7.8, 17.982], [8.394, 9.538, 20.131], [5.643, 8.177, 17.835], [3.118, 4.447, 17.969], [6.693, 6.054, 23.754], [3.097, 9.382, 20.055], [0.472, 2.588, 19.828], [1.765, 7.802, 21.934], [9.508, 9.557, 23.701], [9.504, 6.061, 23.709], [3.966, 6.565, 15.374], [8.417, 2.58, 20.031], [5.545, 0.804, 23.323], [4.295, 4.312, 21.741], [8.137, 6.058, 22.232], [5.682, 9.56, 19.926], [4.431, 7.816, 19.635], [4.295, 0.805, 21.736], [7.02, 4.306, 21.938], [7.163, 6.076, 18.246], [7.019, 0.806, 21.938], [5.647, 6.012, 19.516], [4.251, 6.064, 23.699], [8.444, 6.054, 20.116], [3.019, 2.278, 16.316], [5.549, 4.306, 23.326], [4.618, 0.855, 19.602], [7.019, 7.806, 21.941], [4.464, 4.301, 19.548], [1.768, 0.804, 21.934], [9.547, 0.806, 21.748], [9.507, 2.556, 23.703], [6.694, 9.556, 23.754], [1.765, 4.308, 21.928], [2.883, 9.554, 22.218], [4.252, 9.557, 23.691], [9.821, 0.872, 19.693], [1.795, 9.573, 18.372], [0.302, 0.804, 23.329], [9.546, 4.308, 21.749], [5.544, 7.805, 23.327], [0.502, 7.783, 17.953], [0.303, 4.305, 23.33], [8.243, 4.394, 18.198], [0.3, 7.803, 23.332], [3.177, 6.09, 20.036], [1.449, 6.051, 23.752], [0.39, 9.584, 19.796], [1.45, 2.558, 23.745], [7.29, 6.124, 13.837], [3.141, 2.663, 19.977], [7.242, 2.5, 18.208], [2.885, 6.056, 22.221], [8.135, 9.556, 22.23], [4.252, 2.557, 23.69], [9.77, 4.317, 19.604], [6.693, 2.556, 23.75], [1.677, 9.423, 16.229], [5.692, 2.645, 19.772], [8.137, 2.556, 22.229], [9.717, 7.766, 19.653], [2.884, 2.557, 22.216], [5.955, 0.788, 18.034], [6.587, 6.154, 16.35], [9.547, 7.803, 21.748], [7.765, 0.484, 14.381], [10.464, 8.144, 15.868], [7.141, 9.608, 18.498], [4.294, 7.804, 21.738], [9.649, 0.9, 16.227], [3.035, 0.715, 18.343], [2.573, 0.525, 15.32], [0.438, 6.033, 19.704], [8.031, 6.842, 12.16], [9.697, 4.403, 15.764], [1.662, 3.02, 13.757], [8.389, 0.767, 18.302], [0.562, 0.954, 17.902], [9.631, 9.126, 14.332], [3.131, 0.872, 13.413], [1.743, 6.031, 18.07], [7.655, 8.798, 12.569], [4.369, 8.198, 16.274], [4.511, 3.577, 15.876], [3.191, 4.435, 14.647], [0.584, 4.229, 17.864], [8.181, 7.783, 18.295], [9.349, 9.543, 16.827], [0.723, 1.364, 15.119], [4.293, 10.049, 15.738]]}, "structure_after_r2SCAN": {"cell_angstrom": [10.5, 10.5, 29.0], "elements": "O O O O Si Si O Si Si Si Si O O Si O O O O Si O O O Si O O O Si Si O Si Si Si Si O O O O Si O O O Si O Si O O O O Si O O O O O O Si Si O Si O O O O O Si O O O O Si O O Hf O O O O O O O O O O O O O O Hf O Hf O Hf O O Hf O O O O O Hf Hf O Hf O O O O O Hf O Hf Hf Hf O Hf O Hf O Hf O O O O O O Hf Hf Hf O Hf O O O Hf Hf Hf O O O O Hf Hf O Sn O Sn O Sn Na Na O O O O Sn O Sn Sn O O O O O O", "tags": "111001101011111101001001001001000101011101111011100000110100111010100101112111121122211222112212121121212222222112221212121211122212112121121112111111111111111111111", "positions_angstrom": [[1.425, 2.872, 10.494], [9.258, 6.718, 15.471], [1.013, 5.267, 13.74], [1.158, 9.436, 7.323], [10.282, 9.322, 8.13], [7.695, 6.897, 15.012], [10.296, 2.809, 12.576], [3.871, 9.848, 6.638], [0.239, 5.645, 12.349], [7.702, 5.45, 6.589], [3.628, 0.322, 9.466], [4.187, 7.025, 10.961], [1.305, 5.359, 11.161], [8.216, 9.435, 13.805], [4.306, 8.939, 12.857], [9.254, 4.888, 12.123], [6.388, 6.367, 6.39], [9.364, 2.002, 10.578], [8.786, 3.986, 8.982], [4.925, 8.612, 6.468], [10.283, 4.522, 9.216], [4.45, 1.598, 8.959], [5.206, 7.167, 7.151], [0.647, 0.42, 11.79], [5.641, 7.363, 8.716], [8.546, 9.056, 5.55], [3.347, 7.889, 12.023], [4.771, 2.083, 7.446], [7.656, 3.997, 5.855], [1.239, 4.395, 9.862], [1.164, 9.407, 5.712], [3.706, 4.853, 8.046], [9.131, 0.048, 5.953], [4.78, 5.015, 9.303], [3.899, 6.18, 7.11], [7.951, 3.856, 10.361], [9.299, 10.493, 7.582], [8.779, 3.237, 11.68], [5.943, 2.528, 14.758], [6.726, 6.325, 10.807], [9.624, 7.906, 7.669], [1.213, 9.874, 10.684], [1.678, 6.467, 15.77], [6.819, 1.7, 13.664], [4.392, -0.091, 10.821], [0.422, 7.996, 5.304], [2.07, 0.448, 9.822], [5.869, 0.71, 12.805], [5.355, 6.403, 9.985], [3.931, 3.467, 7.214], [6.352, 2.299, 7.314], [4.395, 0.877, 6.403], [0.125, 0.099, 5.246], [2.744, 9.601, 5.453], [10.114, 7.147, 12.213], [0.296, 1.93, 11.294], [9.46, 7.758, 6.033], [2.134, 8.706, 11.3], [7.792, 2.586, 6.66], [8.871, 6.288, 5.813], [7.352, 8.528, 14.938], [7.64, 2.715, 12.736], [5.83, 3.907, 17.287], [8.246, 1.367, 5.67], [4.47, 0.019, 12.434], [8.867, 2.793, 7.871], [2.654, 7.004, 13.18], [2.251, 5.004, 8.745], [7.91, 5.144, 8.195], [2.583, 5.95, 14.433], [3.472, 9.816, 8.226], [10.537, 9.309, 9.726], [2.093, 2.62, 17.984], [8.724, 2.504, 16.142], [1.644, 9.595, 23.409], [3.301, 7.854, 17.664], [8.588, 9.588, 19.782], [5.813, 8.255, 17.508], [3.371, 4.48, 17.583], [6.887, 6.097, 23.412], [3.293, 9.408, 19.732], [0.663, 2.607, 19.525], [1.959, 7.844, 21.592], [9.702, 9.6, 23.359], [9.698, 6.104, 23.366], [4.134, 6.508, 15.177], [8.611, 2.614, 19.69], [5.739, 0.847, 22.98], [4.489, 4.354, 21.399], [8.331, 6.1, 21.89], [5.896, 9.605, 19.598], [4.646, 7.882, 19.289], [4.489, 0.847, 21.394], [7.214, 4.349, 21.596], [7.36, 6.081, 17.988], [7.213, 0.848, 21.596], [5.821, 6.068, 19.232], [4.445, 6.107, 23.357], [8.63, 6.088, 19.793], [3.192, 2.32, 16.073], [5.743, 4.348, 22.984], [4.84, 0.894, 19.267], [7.213, 7.849, 21.598], [4.694, 4.318, 19.215], [1.962, 0.847, 21.592], [9.741, 0.848, 21.406], [9.701, 2.598, 23.361], [6.888, 9.599, 23.412], [1.959, 4.351, 21.586], [3.077, 9.596, 21.876], [4.446, 9.6, 23.349], [10.012, 0.901, 19.355], [1.99, 9.611, 18.07], [0.496, 0.846, 22.987], [9.74, 4.351, 21.407], [5.738, 7.848, 22.984], [0.704, 7.832, 17.676], [0.497, 4.347, 22.988], [8.471, 4.432, 17.873], [0.494, 7.846, 22.99], [3.327, 6.126, 19.655], [1.643, 6.093, 23.41], [0.591, 9.63, 19.497], [1.644, 2.6, 23.403], [7.368, 6.204, 13.621], [3.338, 2.731, 19.637], [7.457, 2.544, 17.86], [3.079, 6.098, 21.879], [8.329, 9.599, 21.888], [4.446, 2.599, 23.348], [9.98, 4.345, 19.283], [6.887, 2.598, 23.408], [1.875, 9.436, 15.915], [5.902, 2.678, 19.472], [8.331, 2.598, 21.886], [9.9, 7.825, 19.319], [3.078, 2.6, 21.874], [6.154, 0.843, 17.705], [6.758, 6.209, 16.112], [9.741, 7.845, 21.406], [7.925, 0.531, 14.242], [10.659, 8.174, 15.592], [7.344, 9.646, 18.134], [4.488, 7.847, 21.396], [9.835, 0.913, 15.881], [3.239, 0.742, 18.048], [2.762, 0.576, 15.079], [0.612, 6.085, 19.413], [8.143, 6.893, 11.967], [9.938, 4.418, 15.441], [1.892, 3.039, 13.368], [8.58, 0.812, 17.962], [0.764, 0.985, 17.583], [9.805, 9.23, 14.109], [3.276, 0.874, 13.171], [1.979, 6.075, 17.836], [7.813, 8.861, 12.36], [4.543, 8.215, 15.936], [4.618, 3.715, 15.693], [3.31, 4.444, 14.384], [0.822, 4.275, 17.608], [8.351, 7.801, 17.985], [9.57, 9.57, 16.59], [0.934, 1.409, 14.843], [4.483, 10.088, 15.496]]}, "run_times": ["melt and quench of 2 cells with the learned potential PET-MAD, 64 runs (165 atoms): 2,116 to 9,102 s each on 4 vCPUs (AMD EPYC, Intel Xeon).", "r²SCAN relaxation, 128 runs (165 atoms): 138 to 1,027 s each on 16 vCPUs (AMD EPYC, Intel Xeon).", "HSE06 single point, 4 runs (165 atoms): 750 to 912 s each on 16 vCPUs (Intel Xeon)."]}